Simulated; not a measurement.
{"formula": "LuY15O24", "space_group": "C2", "property": "spin–orbit splittings at the band edges", "method": {"name": "r²SCAN with spin–orbit coupling", "program": "dft", "known_error": "In our tests on 11 semiconductors with no atom heavier than tellurium, r²SCAN's split-off energies were typically 5% under the measured ones (in Carrier and Wei, arXiv:cond-mat/0403409), while its gaps are usually too narrow, and its spin splittings have had only one test against measurement (Sakano et al., arXiv:1205.3005)."}, "notes": ["The bands, and so the gap, were made self-consistent with spin–orbit coupling, with no atom moved.", "r²SCAN puts lutetium's filled 4f level too high, so it may form the valence top here or mix into it, where a real crystal's doesn't.", "Coordinates of k are in the reciprocal axes of the conventional cell.", "The remaining notes are on the crystal's structure and ground state.", "The gap in r²SCAN is typically 20 to 30% too narrow, by our tests."], "structure": {"cell": {"a": 14.973, "b": 10.594, "c": 10.593, "beta": 134.95}, "sites": [["Lu", "2a", 0, 0.0005, 0], ["Y", "2a", 0, 0.4996, 0], ["Y", "2b", 0, 0.4345, 0.5], ["Y", "2b", 0, 0.9348, 0.5], ["Y", "4c", 0.0001, 0.2166, 0.2495], ["Y", "4c", 0.0008, 0.7181, 0.25], ["Y", "4c", 0.2169, 0.9677, 0.9676], ["Y", "4c", 0.218, 0.467, 0.4684], ["Y", "4c", 0.2496, 0.2166, 0.2816], ["Y", "4c", 0.2494, 0.7179, 0.2168], ["O", "4c", 0.0964, 0.8492, 0.9893], ["O", "4c", 0.0985, 0.0874, 0.7078], ["O", "4c", 0.0985, 0.3469, 0.2077], ["O", "4c", 0.0985, 0.5874, 0.4892], ["O", "4c", 0.1284, 0.0741, 0.2777], ["O", "4c", 0.1302, 0.358, 0.7821], ["O", "4c", 0.1298, 0.5773, 0.9779], ["O", "4c", 0.1301, 0.858, 0.479], ["O", "4c", 0.139, 0.1182, 0.0201], ["O", "4c", 0.1407, 0.315, 0.5203], ["O", "4c", 0.1413, 0.6185, 0.2615], ["O", "4c", 0.1411, 0.8153, 0.7622]], "relaxed_in": "r²SCAN", "starting_structure": "a guess, made by putting other elements into another crystal's structure, and relaxing or resizing it with learned potentials"}, "values": {"r²SCAN_gap_without_the_coupling_eV": 4.58, "r²SCAN_gap_with_the_coupling_eV": 4.47, "valence_top_at": "near k = (0.42, 0, 0.08)", "conduction_bottom_at": "Γ", "valence_spin_splitting_meV": 35, "conduction_spin_splitting_meV": 0, "conduction_spin_splitting_coefficient_α_eV_Å": "under 0.05"}, "ground_state": {"method": "r²SCAN", "program": "dft", "energy_above_hull_meV_per_atom": 1, "magnetic_order": "none"}, "notes_on_the_results": {"notes": ["Without the coupling, neither edge is a threefold level that lies clear of the other bands, so no split-off energy is given.", "Spins at the valence edge: the band's two branches lie 35 meV apart, with their spins along [1 0 2]. The edge is a valley away from the k-points at which time reversal makes them meet, so it has no linear coefficient. Of such points the band comes nearest to the edge at Γ, 34 meV lower, near which its branches part by 2αk, with α of 0.15 eV Å roughly along [3 0 1] and next to nothing across it.", "Spins at the conduction edge: the band's two branches lie within 1 meV of each other. Near Γ they have no splitting that is linear in k, or one with a coefficient under 0.05 eV Å."]}, "run_times": {"this_property": ["r²SCAN+SOC single point with band energies (40 atoms, 24 k-points, with a search for the band edges over many further k-points): 4.1 min on 16 vCPUs (AMD EPYC)."]}}